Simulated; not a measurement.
{"formula": "HfIrZn11", "space_group": "C2/m", "property": "Mössbauer parameters", "of": {"nucleus": "193Ir"}, "method": {"name": "r²SCAN", "program": "dft", "known_error": "These runs use's own PAW data, which differ from the ground state's."}, "notes": ["Spin–orbit coupling is left out, which can move the gradients at and beside Hf and Ir. In our tests it moved some heavy elements' by next to nothing, and Bi's in Bi₂Se₃ by over half.", "Where the asymmetry is near 1, the signs and Vzz's axis say little."], "values": {"sites": {"Ir": {"isomer_shift_mm_per_s": -0.48, "quadrupole_splitting_mm_per_s": 0.75, "Vzz_1e21_V_per_m2": 4.22, "asymmetry": 0.99}}}, "structure": {"cell": {"a": 5.056, "b": 12.373, "c": 6.515, "beta": 111.3}, "sites": [["Hf", "2a", 0, 0, 0], ["Ir", "2c", 0, 0, 0.5], ["Zn", "2d", 0, 0.5, 0.5], ["Zn", "4e", 0.25, 0.25, 0], ["Zn", "8j", 0.1012, 0.3944, 0.2084], ["Zn", "8j", 0.1594, 0.1743, 0.3508]], "relaxed_in": "r²SCAN", "starting_structure": "a calculated one from the Alexandria database"}, "ground_state": {"method": "r²SCAN", "program": "dft", "energy_above_hull_meV_per_atom": 72, "magnetic_order": "none"}, "notes_on_the_results": {"notes": ["The parameters are for atoms at rest. Velocities are for the γ ray of 73 keV. The splitting has the sign of eQVzz, for the ground level's tabulated quadrupole moment Q of +751 mb (Stone, IAEA, INDC(NDS)-0833, 2021).", "At Ir the asymmetry is so near 1 that the quadrupole splitting and Vzz have no sign.", "By Löwdin's projections in the DFT code, Ir's d orbitals hold 8.58 electrons, and dxy + dx²−y² − (dxz + dyz)/2 − dz² is −0.01, with z along the axis of Vzz. These counts move charge from anions to cations, so they compare only between sites with like neighbours, and to about 0.03 electron. A positive imbalance makes Vzz more positive, but uneven p orbitals, which aren't counted, often outweigh it.", "The isomer shift is against Ir metal, from the density at the nucleus by a straight line that is fitted to the measured shifts of 7 sites. So few sites make the known error itself unsure, and five of them are complex ions, which we calculated in salts of our own choice."]}, "run_times": {"this_property": ["r²SCAN single point with electric field gradients (13 atoms, 1,120 k-points): 62 s on 16 vCPUs (Intel Xeon).", "r²SCAN single point with electric field gradients on a coarser k-mesh as a check (13 atoms, 450 k-points): 1.9 min on 4 vCPUs (Intel Xeon).", "r²SCAN single point (13 atoms, 450 k-points): 21 s on 16 vCPUs (AMD EPYC).", "Together these used 30 vCPU-minutes."]}}